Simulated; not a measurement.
{"formula": "La5InSn3", "space_group": "P6_3/mcm", "property": "Bader charges", "method": {"name": "r²SCAN, with Bader's analysis of the density", "program": "our DFT code", "known_error": "In our tests on over 100 crystals, our DFT code's and VASP's mean charges of an element differed by 0.01 e in the median, and by about 0.3 e at most, in perchlorates, where our DFT code's match a calculation with all the electrons."}, "notes": ["Sites are numbered by element in the order of the structure's list, and are given only where an element's atoms differ by 0.05 e or more.", "A Bader charge is not an oxidation state: in a salt it's usually smaller, and in an alloy it also counts how the atoms share the space.", "Our own script averages the atoms' charges, and gives any maximum of the density on a bond between two like atoms of a non-metal or metalloid to those atoms.", "Electrons between the atoms, as in an electride, count as an atom's unless the density has a maximum there.", "The values leave out spin–orbit coupling.", "The remaining notes are on the crystal's structure and ground state.", "r²SCAN can give a metal moments that are too large, or that the real one lacks, and can choose the wrong order."], "structure": {"cell": {"a": 9.848, "c": 6.896}, "sites": [["La", "4d", "1/3", "2/3", 0], ["La", "6g", 0.2834, 0, 0.25], ["In", "2b", 0, 0, 0], ["Sn", "6g", 0.6287, 0, 0.25]], "relaxed_in": "r²SCAN", "starting_structure": "a calculated one from the Alexandria database"}, "values": {"mean_charges_e": {"La": 1.18, "In": -0.72, "Sn": -1.73}, "charges_of_unlike_sites_e": {"La1": 1.04, "La2": 1.28}, "mean_basin_volumes_Å3": {"La": 26.6, "In": 31.3, "Sn": 41.8}}, "ground_state": {"method": "r²SCAN", "program": "our DFT code", "energy_above_hull_meV_per_atom": 77, "magnetic_order": "ferromagnetic"}, "run_times": {"this_property": ["Our DFT code, r²SCAN single point with Bader charges (18 atoms, 252 k-points, spin-polarised): 1.9 min on 16 vCPUs (Intel Xeon)."]}}